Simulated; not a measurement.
{"formula": "CsBa2SnS4Cl", "space_group": "I4/mcm", "property": "electronic permittivity and Born charges", "method": {"name": "HSE06 perturbation theory, with the ions held, on the structure from r²SCAN+rVV10", "program": "dft", "known_error": "In our tests of HSE06 on 19 crystals without moments, the electronic permittivity was typically 2% from the measured one, and at worst 35% too low."}, "notes": ["The indices and the reflectance, at normal incidence, hold well below the gap and above the vibrations, and the polarisability is by Clausius and Mossotti's relation. A single permittivity is a mean over directions, and the single index and the reflectance follow from the mean electronic permittivity. The principal indices are listed lowest first, and the birefringence is their spread.", "Tensors have x along a and y in the plane of a and b, and a Born tensor is that of the atom at its site's listed position, with a row for each direction of the field.", "The structure's stability wasn't tested in HSE06.", "The values leave out spin–orbit coupling.", "The remaining notes are on the crystal's structure and ground state.", "The gap in r²SCAN+rVV10 is typically 20 to 30% too narrow, by our tests."], "structure": {"cell": {"a": 8.719, "c": 14.182}, "sites": [["Cs", "4a", 0, 0, 0.25], ["Ba", "8h", 0.1607, 0.6607, 0], ["Sn", "4b", 0, 0.5, 0.25], ["S", "16l", 0.1448, 0.6448, 0.3616], ["Cl", "4c", 0, 0, 0]], "relaxed_in": "r²SCAN+rVV10", "starting_structure": "a calculated one from the Open Quantum Materials Database"}, "values": {"electronic_permittivity": 4.18, "refractive_index": 2.04, "principal_refractive_indices": [1.999, 1.999, 2.131], "birefringence": 0.131, "reflectance_below_the_gap": 0.118, "electronic_polarisability_Å3_per_formula_unit": 33.1, "electronic_permittivity_tensor": [[4.0, 0, 0], [0, 4.0, 0], [0, 0, 4.54]], "born_charges_e": [{"site": "Cs", "mean": 1.3, "tensor": [[1.35, 0, 0], [0, 1.35, 0], [0, 0, 1.21]]}, {"site": "Ba", "mean": 2.75, "tensor": [[2.7, 0.53, 0], [0.53, 2.7, 0], [0, 0, 2.84]]}, {"site": "Sn", "mean": 2.98, "tensor": [[2.5, 0, 0], [0, 2.5, 0], [0, 0, 3.94]]}, {"site": "S", "mean": -2.07, "tensor": [[-1.89, -0.38, -0.43], [-0.38, -1.89, -0.43], [-0.43, -0.43, -2.42]]}, {"site": "Cl", "mean": -1.5, "tensor": [[-1.68, 0.16, 0], [-0.16, -1.68, 0], [0, 0, -1.13]]}]}, "ground_state": {"method": "r²SCAN+rVV10", "program": "dft", "energy_above_hull_meV_per_atom": 0, "magnetic_order": "none"}, "run_times": {"this_property": ["HSE06 single point (18 atoms, 2×2×2 k-mesh): 17 s on 16 vCPUs (AMD EPYC).", "HSE06 DFPT permittivity and Born charges with their ground state (18 atoms, 2×2×2 k-mesh, further k-points of its own for the field's response): 40 s on 32 vCPUs (AMD EPYC).", "Together these used 26 vCPU-minutes."]}}